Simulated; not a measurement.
{"material": "amorphous Ge₂₅Si₉Se₅₀Te₁₆", "family": "selector and phase-change alloys", "design": {"base": "Se", "second": "Ge", "second_percent": 25, "third": "Si", "third_percent": 9, "fourth": "Te", "fourth_percent": 16}, "nominal_atomic_percent": {"Ge": 25.0, "Se": 50.0, "Si": 9.0, "Te": 16.0}, "method": "One cell of this glass, which learned potentials quenched from the melt and DFT then relaxed. One cell's values scatter about the glass's. The melts were cooled under a load, which was chosen to bring six trial glasses near their measured densities. So fast a quench leaves more disorder than a real glass has, and the composition may really crystallise or unmix. VASP then calculated the cells in r²SCAN+rVV10 at one k-point, without spin. A cell counts as relaxed if no force is over 0.15 eV/Å. A learned potential proposes how the ions follow a strain or a field, and directions in which it slides are pinned. That can leave one cell's modulus a fifth too high. The moduli are Voigt's averages, an upper bound. Neighbours are counted within 0.4 Å of the sum of their covalent radii but not across four-membered rings, and their means are over the atoms. The mean bond length averages each kind of bond's median. The formation energy is from the elements' crystals and molecules, whose runs had their own cutoff and k-meshes, with no correction. The electrons' responses are plain r²SCAN's. The spectrum is of independent electrons on a finer mesh, with the empty bands raised by HSE06's shift. Tauc's line is fitted where α is 100,000 to 400,000 per cm. The index is at 1550 nm, from that spectrum alone. The index leaves out the defects' absorption, below the Tauc gap or under 0.25 eV in r²SCAN. A nearly gapless cell's index can be a fifth from the others'.", "check_against_measurements": {"summary": "Against measurements on chalcogenide films and glasses, this method's mean error, and its root-mean-square error in a change, were: density 3% low and 4% (32 cases, and 1 with no value); Young's modulus 14% low and 20% (32 cases); index 7% high and 11% (18 cases); dielectric constant κ 4% high and 24% (8 cases, and 2 with no value); Tauc gap 22% low and 29% (27 cases). Over amorphous materials of all sorts, they were 1% high and 2% for 50 bond lengths, and 1% high and 13% for 53 coordination numbers. Between like materials the Tauc gap did no better than predicting no change. There were too few cases to judge dielectric constant κ. No formation energy or thermal conductivity was compared.", "properties": {"density": {"bar": "met", "least_change_taken_as_resolved": "10%"}, "Young's modulus": {"bar": "missed, with an error in a change of 20%, against a bar of 13% and 44% for predicting no change", "least_change_taken_as_resolved": "22%"}, "refractive index": {"bar": "missed, with an error in a change of 11%, against a bar of 3.5% and 22% for predicting no change", "least_change_taken_as_resolved": "13%"}, "mean bond length": {"bar": "missed, with an error in a change of 2.7% among films, against a bar of 2% and 22% for predicting no change", "least_change_taken_as_resolved": "4%"}, "mean coordination number": {"bar": "missed, with an error in a change of 13% (15% among films), against a bar of 10% and 69% for predicting no change", "least_change_taken_as_resolved": "17%"}}, "failed": {"Tauc gap, between like materials": "an error in a change of 29%, against a bar of 9% and 24% for predicting no change"}}, "atoms_in_the_cell": {"Ge": 25, "Se": 50, "Si": 9, "Te": 16}, "density_g_per_cm3": 4.166, "youngs_modulus_gpa": 14.86, "mean_coordination": 2.66, "mean_bond_length_angstrom": 2.426, "formation_energy_ev_per_atom": -0.182, "static_dielectric_constant": 10.077, "refractive_index": 2.636, "tauc_gap_ev": 1.152, "bulk_modulus_gpa": 10.912, "shear_modulus_gpa": 5.837, "electronic_dielectric_constant": 6.628, "hse06_gap_between_levels_at_gamma_ev": 1.46, "failures": [], "structure_from_the_learned_potential": {"cubic_cell_side_angstrom": 14.621, "positions_angstrom": {"Ge": [[12.691, 8.544, 12.236], [9.306, 3.416, 11.087], [12.93, 11.106, 9.474], [10.271, 3.852, 3.583], [1.677, 2.711, 2.955], [12.978, 12.365, 5.905], [9.095, 6.439, 4.989], [9.698, 11.393, 3.99], [1.311, 4.777, 7.867], [9.796, 3.791, 7.389], [8.862, 8.561, 1.691], [14.088, 14.556, 13.84], [9.75, 6.445, 12.991], [5.896, 12.555, 8.689], [13.904, 12.508, 11.26], [0.256, 11.376, 13.232], [1.195, 11.602, 2.632], [12.403, 10.269, 2.909], [2.443, 5.15, 0.32], [1.961, 14.578, 5.147], [1.679, 5.121, 11.121], [5.392, 7.132, 3.749], [9.646, 10.579, 10.125], [3.641, 13.807, 1.855], [4.185, 6.415, 8.872]], "Se": [[8.841, 9.355, 8.174], [7.755, 12.478, 10.289], [10.318, 2.209, 1.873], [9.541, 5.525, 0.565], [12.002, 6.271, 12.278], [5.427, 10.534, 7.446], [4.111, 14.425, 4.219], [11.048, 9.739, 4.962], [5.57, 0.163, 7.793], [7.615, 1.0, 4.677], [1.077, 13.647, 10.239], [0.016, 11.017, 7.777], [6.462, 6.792, 8.335], [6.089, 13.358, 1.893], [7.591, 1.816, 10.789], [12.506, 14.203, 12.08], [3.057, 8.073, 7.585], [0.34, 2.665, 8.429], [7.85, 11.954, 5.343], [13.343, 14.432, 7.301], [1.818, 0.009, 13.435], [5.365, 0.166, 13.025], [7.457, 3.277, 7.624], [0.054, 9.646, 3.53], [6.109, 11.162, 13.638], [9.047, 11.028, 1.749], [10.812, 13.559, 4.086], [1.537, 5.039, 2.518], [3.768, 6.325, 11.214], [8.271, 5.55, 11.387], [10.741, 2.791, 12.908], [9.357, 14.592, 7.553], [0.141, 13.319, 4.18], [1.482, 2.304, 5.288], [14.28, 1.574, 2.399], [10.998, 12.108, 8.694], [2.495, 13.66, 7.241], [4.267, 12.368, 10.43], [10.978, 3.307, 9.398], [8.03, 4.554, 4.003], [7.221, 2.955, 14.39], [0.398, 6.239, 9.484], [3.615, 3.209, 14.296], [0.951, 5.755, 5.709], [12.415, 8.836, 9.892], [9.806, 6.164, 7.243], [6.116, 9.091, 10.929], [3.638, 4.262, 8.052], [3.332, 8.343, 3.965], [4.752, 5.381, 5.23]], "Si": [[6.55, 13.319, 14.329], [3.019, 6.833, 5.665], [7.411, 1.174, 12.972], [6.689, 9.041, 8.708], [0.456, 13.275, 8.102], [6.044, 11.323, 11.373], [9.426, 3.326, 0.078], [7.484, 1.105, 6.959], [8.96, 13.927, 5.385]], "Te": [[13.674, 12.406, 0.744], [8.932, 13.99, 13.852], [5.993, 6.551, 1.255], [1.489, 2.518, 10.719], [11.342, 2.662, 5.616], [8.866, 8.879, 13.372], [0.473, 8.822, 13.22], [11.517, 6.277, 3.788], [0.423, 5.475, 13.366], [3.689, 7.423, 0.135], [11.313, 10.189, 13.751], [4.053, 2.006, 1.969], [7.504, 8.459, 4.711], [11.693, 8.026, 1.53], [2.668, 12.196, 13.511], [13.781, 2.334, 0.048]]}}, "structure_relaxed_by_dft": {"cubic_cell_side_angstrom": 14.754, "positions_angstrom": {"Ge": [[12.913, 8.653, 12.248], [9.439, 3.325, 11.232], [13.15, 11.274, 9.548], [10.313, 3.877, 3.693], [1.681, 2.832, 2.898], [13.061, 12.514, 5.979], [9.058, 6.408, 5.109], [9.791, 11.41, 3.869], [1.244, 4.864, 7.951], [9.864, 3.736, 7.498], [9.299, 8.618, 1.582], [14.303, 0.032, 13.922], [9.8, 6.532, 13.119], [6.02, 12.619, 8.86], [14.127, 12.646, 11.376], [0.221, 11.452, 13.383], [1.263, 11.962, 2.586], [12.714, 10.639, 2.841], [2.54, 5.316, 0.274], [1.86, 0.112, 5.134], [1.606, 5.178, 11.197], [5.401, 7.019, 3.901], [9.816, 10.55, 10.253], [3.495, 14.029, 1.759], [4.17, 6.468, 9.013]], "Se": [[8.905, 9.338, 8.322], [7.892, 12.482, 10.453], [10.394, 2.217, 1.971], [10.134, 5.504, 0.512], [12.034, 6.448, 12.165], [5.521, 10.63, 7.583], [3.981, 14.648, 4.159], [11.241, 9.718, 4.675], [5.683, 0.096, 8.049], [7.624, 0.828, 4.8], [1.106, 13.879, 10.291], [0.08, 11.282, 7.799], [6.456, 6.827, 8.521], [5.9, 13.335, 1.929], [7.687, 1.739, 10.981], [12.693, 14.355, 12.19], [3.054, 8.116, 7.705], [0.201, 2.776, 8.425], [8.029, 11.875, 5.385], [13.389, 14.594, 7.366], [1.891, 0.112, 13.46], [5.454, 0.232, 13.275], [7.537, 3.163, 7.753], [0.213, 9.86, 3.277], [6.157, 11.247, 13.798], [9.103, 11.143, 1.648], [10.879, 13.602, 4.141], [1.588, 5.155, 2.453], [3.723, 6.31, 11.345], [8.399, 5.426, 11.56], [10.843, 2.571, 13.036], [9.403, 14.552, 7.646], [0.069, 13.531, 4.236], [1.433, 2.465, 5.252], [14.404, 1.685, 2.383], [11.132, 12.119, 8.766], [2.46, 14.093, 7.272], [4.389, 12.517, 10.614], [11.067, 3.207, 9.493], [8.04, 4.473, 4.153], [7.411, 3.074, 14.545], [0.346, 6.345, 9.579], [3.671, 3.342, 14.404], [0.902, 5.846, 5.804], [12.707, 8.979, 9.898], [9.744, 6.102, 7.399], [6.124, 9.152, 11.06], [3.553, 4.313, 8.221], [3.363, 8.287, 4.053], [4.69, 5.313, 5.42]], "Si": [[6.544, 13.408, 14.539], [3.016, 6.833, 5.796], [7.517, 1.219, 13.197], [6.726, 9.089, 8.861], [0.458, 13.548, 8.147], [6.134, 11.384, 11.532], [9.657, 3.35, 0.101], [7.568, 0.992, 7.078], [9.026, 13.905, 5.465]], "Te": [[13.888, 12.709, 0.779], [8.939, 14.116, 14.159], [6.07, 6.365, 1.461], [1.283, 2.586, 10.762], [11.362, 2.579, 5.706], [8.488, 8.618, 13.69], [0.598, 8.857, 13.299], [11.309, 6.323, 3.748], [0.442, 5.613, 13.466], [3.977, 7.485, 0.166], [11.674, 10.497, 13.545], [4.059, 2.108, 1.945], [7.412, 8.4, 4.93], [12.038, 8.74, 0.934], [2.671, 12.41, 13.63], [13.77, 2.375, 0.057]]}}, "run_times": ["melt and quench on a learned NEP in LAMMPS, and an anneal on PET-MAD-S 1.6, 6 runs (100 atoms): 767 to 1,126 s each on 4 vCPUs (AMD EPYC, Intel Xeon).", "r²SCAN+rVV10 relaxation in VASP, 6 runs (100 atoms): 243 to 1,997 s each on 16 vCPUs (AMD EPYC, Intel Xeon).", "r²SCAN response to a field in VASP, 4 runs (100 atoms): 1,184 to 3,206 s each on 16 vCPUs (AMD EPYC, Intel Xeon).", "r²SCAN+rVV10 force constants in VASP, 4 runs (100 atoms): 632 to 848 s each on 16 vCPUs (AMD EPYC, Intel Xeon).", "r²SCAN+rVV10 elastic constants in VASP, 6 runs (100 atoms): 619 to 1,487 s each on 16 vCPUs (AMD EPYC, Intel Xeon).", "HSE06 levels in VASP, 4 runs (100 atoms): 158 to 228 s each on 16 vCPUs (AMD EPYC).", "r²SCAN optical spectrum in VASP, 4 runs (100 atoms): 408 to 918 s each on 16 vCPUs (AMD EPYC, Intel Xeon)."]}